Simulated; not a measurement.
{"what": "Modifying a surface, as before an etch: O replaced by 2 Cl, on bare bixbyite In₂O₃(111)", "coverage": "12 exchanges in the cell, which is 6.8 per nm², or 12 for each (1×1) cell of the unreconstructed face", "series": "The coverage changes, through 1, 3, 6, 9 and 12 in the cell.", "method": "Plane-wave PAW DFT in our DFT code, with a smooth cutoff centred on 570 eV, a Γ-centred 2×2 mesh, a dipole correction, and Gaussian smearing of 0.02 eV, extrapolated to zero. Slabs and gases were relaxed in r²SCAN+rVV10. RPBE, rev-vdW-DF2 and HSE06 are single points on the r²SCAN+rVV10 structures and lattice, and of those only rev-vdW-DF2 has dispersion. The cell keeps the untreated lattice, so a modified layer can be strained. Energies have no zero-point, thermal or spin–orbit terms, and none is a barrier. Each slab's energy had a search for lower electronic states, spin-polarised ones included (a lighter one in HSE06). Each gas is the lowest of a few shapes, in each functional's own lowest spin, which needn't be the measured ground state.", "starting_surface": "In₄₈O₇₂, over 177.7 Å². The slab was cut from the bulk crystal, with 3 trilayers, of which the lowest is held. Its back is bare and relaxed.", "search": "Basin hopping with short anneals, on the learned potentials PET-MAD-XS and PET-MAD-S (1.6), which have no spin, tried 15,566 structures, with the added atoms on the surface, in its bonds and beneath it. From the lowest, 200 more were tried on another learned potential. In at least one round the lowest there didn't count, as part of its layer had come off or stood too high. The lowest structures with other added elements were also tried here, first on a learned potential. The surface's own atoms could move, but none was added or lost beyond the exchange, which fixes only the net composition. A structure didn't count if a molecule had come off, if two like added atoms had bonded, if one lay among the held atoms, or if it stood over 6 Å above the starting top. As that limit had refused lower structures here, a last search of 9,472 more, and then on the other potential, allowed 9 Å. DFT calculated 24 of them and relaxed 23, with PET-MAD-S choosing the optimiser's steps. The lowest in this cell needn't be the real surface's form, nor one that it can reach.", "known_errors": "This surface's values haven't been checked against measurements. On elemental metals, r²SCAN+rVV10 overbound 14 measured adatoms by a mean 12% of their bonds (0.41 eV), and RPBE erred by 5%. Against nine measured enthalpies of reactions among main-group gases, the bare electronic energies were off by a mean 2% (0.16 eV) in r²SCAN+rVV10, 8% in RPBE, 5% in rev-vdW-DF2 and 2% in HSE06. Against four of tungsten's fluorides, which also lack spin–orbit coupling, r²SCAN+rVV10 overbound by a mean 7% (0.9 eV). Removal energies haven't been checked against measurements, and aren't etch rates. They can jump by several eV between coverages, with how well the hole heals. Of about 1,600 whose remaining atoms another calculation also reached, a fifth were over 10% lower with the rest in its lowest known form. RPBE's removal energies can be far below the others'. In one test each on Si, TiN and HfO₂, relaxing the slabs in RPBE at its own volume raised them by 1, 5 and 19% (up to 0.65 eV), which closed under a fifth of that difference. A second search, twice as hard and from another seed, ended over 0.05 eV a cell above or below the first in 3 of 78 plain overlayers, and in 33 of 76 rebuilt layers. Those 33 differed by a median 3% of the mean reaction energy (0.04 eV), and four by over 10%. On the same structures and one k-point, VASP differed from our DFT code by a mean 0.7% in both 173 reaction energies (0.01 eV) and 100 removal energies (0.03 eV). Lower structures can still have been missed. A rebuilt layer's shift of levels depends on the structure that its search ended in, which all the methods share. In 76 such layers a second search moved it by a mean 22% (0.24 eV) in r²SCAN+rVV10, and by up to 2 eV, with a change of sign. It moved 78 plain overlayers' shifts by a mean 4%, and seven of those by 0.05 to 0.5 eV.", "lowest_structure_in_r²SCAN+rVV10": "Back bonds broken in the cell, besides those of the atoms that were exchanged: 4. Added atoms that lie beneath a neighbour: 7. Atoms other than H, N, O, S and halogens that lie over 1.2 Å from the starting places that they best match: 3 In (up to 5.7 Å; 3 lifted by over 1.5 Å, and at most 5.5). New bonds among the surface's own atoms: 1 In–O.", "reaction_energies_eV (negative is downhill)": [{"reaction": "O(surface) + 2 HCl(g) → 2 Cl(surface) + H₂O(g)", "mean_from_the_starting_surface": {"r²SCAN+rVV10": -1.67, "RPBE": -1.05, "rev-vdW-DF2": -1.49, "HSE06": -1.48}, "methods_on_its_sign": "they agree", "mean_from_9_to_12_in_the_cell": {"r²SCAN+rVV10": -0.81, "RPBE": -0.9, "rev-vdW-DF2": -0.84, "HSE06": -0.98}}, {"reaction": "O(surface) + Cl₂(g) → 2 Cl(surface) + 1/2 O₂(g)", "mean_from_the_starting_surface": {"r²SCAN+rVV10": -1.11, "RPBE": -0.5, "rev-vdW-DF2": -0.79, "HSE06": -0.83}, "methods_on_its_sign": "they agree"}], "taking_off_an_atom": {"about": "The energy to take one atom of the surface into the gas, alone or with ligands from within 5 Å. PET-MAD-S ranked up to 12 unlike atoms that have enough within that reach, mostly with only their own and the nearest others, and DFT relaxed what the easiest of those left behind. That had no further search, so each value is an upper bound on its reaction's energy in this cell. A lone atom was taken from a modified site. Bonds and moves are net changes, since a like atom can drop into the hole. Only these products were tried.", "from_this_surface": [{"leaves_as": "InCl₃(g)", "its_unpaired_electrons_in_r²SCAN+rVV10": 0, "energy_eV": {"r²SCAN+rVV10": 1.57, "RPBE": 0.25, "rev-vdW-DF2": 1.28, "HSE06": 0.77}, "methods_on_the_sign": "they agree", "bonds_cut": {"In–Cl": 3}, "its_ligands": "It had 3 of its 3 ligands already.", "atoms_tried": 3, "largest_move_of_the_rest_Å": 2.71}]}, "the_modified_layer": {"about": "All in r²SCAN+rVV10, as means over each group. For the surface's own atoms, two numbers are the values before and after the modification. Bonds are judged by distance. A back bond joins two of the starting surface's atoms, other than H and terminal groups, and counts as broken once it's 25% longer or another atom has gone into it. ICOHP (more negative for a stronger covalent bond, and not a bond energy) and the bond order ICOBI come from our DFT code's own, still provisional projection, and compare only between bonds of the same elements. Bader's charges are left out where their basins are in doubt. Löwdin's depend on the projection, and show only trends.", "added_atoms": [{"atoms": "8 Cl, bonded to 3 In", "height_over_those_Å": 1.72, "Bader_charge_e": -0.63, "Löwdin_charge_e": -0.2, "Cl–In": {"length_Å": 2.694, "range_Å": [2.52, 2.91], "ICOHP_eV": -2.53, "ICOBI": 0.34}}, {"atoms": "6 Cl, bonded to 2 In", "height_over_those_Å": 1.19, "Bader_charge_e": -0.59, "Löwdin_charge_e": -0.21, "Cl–In": {"length_Å": 2.53, "range_Å": [2.49, 2.58], "ICOHP_eV": -3.67, "ICOBI": 0.5}}, {"atoms": "5 Cl, bonded to 2 In, with at least one of those over 0.6 Å above it", "height_over_those_Å": 0.0, "Bader_charge_e": -0.58, "Löwdin_charge_e": -0.22, "Cl–In": {"length_Å": 2.529, "range_Å": [2.44, 2.66], "ICOHP_eV": -3.67, "ICOBI": 0.51}}, {"atoms": "3 Cl, bonded to 1 In", "height_over_those_Å": 1.22, "Bader_charge_e": -0.54, "Löwdin_charge_e": -0.28, "Cl–In": {"length_Å": 2.304, "ICOHP_eV": -6.07, "ICOBI": 0.92}}, {"atoms": "1 Cl, bonded to 1 In, with at least one of those over 0.6 Å above it", "height_over_those_Å": -1.86, "Bader_charge_e": -0.59, "Löwdin_charge_e": -0.25, "Cl–In": {"length_Å": 2.383, "ICOHP_eV": -4.97, "ICOBI": 0.71}}, {"atoms": "1 Cl, bonded to 4 In, with at least one of those over 0.6 Å above it", "height_over_those_Å": 0.86, "Bader_charge_e": -0.65, "Löwdin_charge_e": -0.21, "Cl–In": {"length_Å": 2.851, "range_Å": [2.65, 3.04], "ICOHP_eV": -1.9, "ICOBI": 0.26}}], "lowest_and_highest_added_atom_over_the_starting_top_Å": [-2.39, 6.85], "mean_distance_to_the_nearest_like_added_atom_Å": {"Cl": 3.4}, "the_surface's_atoms": [{"atoms": "3 In, bonded to 1 Cl of the added atoms", "rise_Å": -0.04, "Bader_charge_e": [1.94, 1.92], "change_of_Löwdin_charge_e": -0.06, "back_bonds_an_atom": {"before": 6.0, "kept": 5.0, "lost_in_the_exchange": 1.0}, "kept_back_bonds": {"to": "O", "length_Å": [2.19, 2.159], "ICOHP_eV": [-3.45, -3.7], "ICOBI": [0.408, 0.433]}}, {"atoms": "9 In, bonded to 2 Cl of the added atoms", "rise_Å": -0.01, "Bader_charge_e": [1.92, 1.9], "change_of_Löwdin_charge_e": -0.12, "back_bonds_an_atom": {"before": 5.6, "kept": 4.2, "lost_in_the_exchange": 1.3}, "kept_back_bonds": {"to": "O", "length_Å": [2.188, 2.16], "ICOHP_eV": [-3.47, -3.65], "ICOBI": [0.424, 0.438]}}, {"atoms": "6 In, bonded to 3 Cl of the added atoms", "rise_Å": 0.09, "Bader_charge_e": [1.9, 1.86], "change_of_Löwdin_charge_e": -0.2, "back_bonds_an_atom": {"before": 5.2, "kept": 3.0, "broken": 0.2, "lost_in_the_exchange": 2.0, "new": {"O": 0.2}}, "kept_back_bonds": {"to": "O", "length_Å": [2.194, 2.159], "ICOHP_eV": [-3.36, -3.59], "ICOBI": [0.417, 0.431]}}, {"atoms": "3 lifted In, bonded to 5 Cl of the added atoms", "rise_Å": 4.17, "Bader_charge_e": [1.9, 1.7], "change_of_Löwdin_charge_e": -0.36, "back_bonds_an_atom": {"before": 5.0, "kept": 0.0, "broken": 1.0, "lost_in_the_exchange": 4.0}}], "broken_back_bonds_in_the_cell": 4}, "levels_eV": {"about": "The edges are the highest filled and lowest empty levels on the mesh, from the vacuum over the top face. The whole slab's are often states of its untreated back, so the upper half's take only levels with a third or more of their weight above about the starting slab's middle, and can jump by 1 eV or more as a level crosses that share. They are a thin slab's, which may be surface states, and aren't the bulk's ionisation energy or electron affinity.", "edges": {"r²SCAN+rVV10": {"before": {"whole_slab": [-6.5, -5.09], "upper_half": [-6.5, -5.09]}, "after": {"whole_slab": [-7.79, -6.26], "upper_half": [-7.94, -4.88]}}, "HSE06": {"before": {"whole_slab": [-7.18, -4.8], "upper_half": [-7.18, -4.8]}, "after": {"whole_slab": [-8.58, -6.07], "upper_half": [-8.71, -4.65]}}}, "rise_of_the_vacuum_level_over_the_held_atoms'_potential": {"r²SCAN+rVV10": 1.4, "RPBE": 1.41, "rev-vdW-DF2": 1.25, "HSE06": 1.5}}, "other_structures": {"others_that_r²SCAN+rVV10_relaxed_to_within_0.01_to_0.2_eV_a_cell": 1, "some_with_other_sites_or_bonds (which needn't be the next lowest)": [{"r²SCAN+rVV10_energy_above_this_one_eV_a_cell": 0.32, "added_atoms": "8 Cl bonded to 3 In; 7 Cl bonded to 2 In; 4 Cl bonded to 1 In; 4 Cl bonded to 2 In, with at least one of those over 0.6 Å above it; 1 Cl bonded to 3 In, with at least one of those over 0.6 Å above it. Broken bonds of the surface's own: 5. New ones: 1."}]}, "structure": {"about": "Relaxed in r²SCAN+rVV10, in Cartesian Å, and without its 40 deepest atoms.", "cell": [[14.324, 0.0, 0.0], [-7.162, 12.405, 0.0], [0.0, 0.0, 27.0]], "added": ["Cl 8.21 6.16 16.80", "Cl -3.85 8.43 14.69", "Cl -0.42 6.88 13.80", "Cl 7.07 8.62 13.74", "Cl 10.20 5.30 13.45", "Cl 6.77 5.32 13.37", "Cl 3.51 7.82 12.75", "Cl -3.50 8.30 11.12", "Cl 10.88 1.99 10.81", "Cl 1.63 5.09 10.76", "Cl 1.94 11.26 10.75", "Cl -1.80 5.24 10.73", "Cl 5.42 11.32 10.73", "Cl -0.01 8.34 10.57", "Cl -5.46 11.42 10.55", "Cl 5.14 5.22 10.45", "Cl -1.66 11.54 10.41", "Cl 6.92 8.26 10.39", "Cl 7.22 2.07 10.31", "Cl 8.80 5.23 10.22", "Cl 3.66 1.88 10.21", "Cl 9.25 8.06 8.28", "Cl 5.58 2.96 7.59", "Cl 6.90 6.05 7.56"], "others": ["In 8.49 6.81 14.61", "In -2.54 7.15 12.98", "In 5.62 7.11 12.10", "O -0.09 1.99 9.85", "O 3.84 8.15 9.35", "In 10.89 0.01 9.21", "In 1.63 2.99 9.16", "In 9.16 3.00 9.06", "In -0.02 0.08 9.01", "In 0.29 12.30 8.99", "In 3.39 6.12 8.91", "In -0.15 6.15 8.87", "In 10.76 6.05 8.86", "In -3.84 12.23 8.81", "In -1.63 9.39 8.77", "In -1.63 2.95 8.77", "In 2.06 9.14 8.76", "In 5.34 9.43 8.71", "O 10.92 3.96 8.48", "O -1.92 7.30 8.40", "O 0.33 10.29 8.33", "O 1.59 7.08 8.31", "O 9.22 0.92 8.28", "O -3.38 10.34 8.21", "O 0.03 4.16 8.18", "O 3.58 10.65 8.13", "O 2.89 4.24 8.08", "O 12.42 0.93 8.01", "O 6.86 10.68 7.98", "O 1.69 0.97 7.96", "O 8.75 3.25 6.97", "O 6.88 0.10 6.86", "O 3.78 6.43 6.70", "O 10.78 5.93 6.64", "O -3.27 12.39 6.56", "O 5.20 9.04 6.54", "O -1.53 9.41 6.51", "O -0.26 6.26 6.49", "O 1.95 9.06 6.49", "O -1.85 3.32 6.42", "In 8.71 1.16 6.18", "In 3.68 4.30 6.17", "In 0.30 10.42 6.13", "In 1.73 6.97 6.12", "In -1.99 7.37 6.11", "In -3.50 10.29 6.06", "In 9.04 7.03 6.02", "In 0.01 4.19 5.98", "In 3.56 10.37 5.98", "In 6.90 10.23 5.92", "In 10.55 3.97 5.88", "In 7.17 4.10 5.86", "In 2.06 0.85 5.85", "In 12.56 1.32 5.84", "In 5.38 1.16 5.73", "In 5.47 7.15 5.70", "O -5.57 11.12 5.52", "O 0.33 1.96 5.50", "O 5.30 11.68 5.47", "O 1.96 11.67 5.35", "O -3.87 8.34 5.28", "O 1.90 4.87 5.26", "O 3.57 2.39 5.25", "O 7.43 8.14 5.25", "O 10.48 1.84 5.24", "O 5.47 5.01 4.99", "O 7.16 2.17 4.96", "O 8.74 5.19 4.95"]}, "beyond_DFT": {"method": "The RPA is exact exchange and the random-phase approximation's correlation on PBEsol's orbitals, in our DFT code, as single points without spin on the r²SCAN+rVV10 structures, and rSE adds renormalised single excitations. The slabs have one shifted k-point, or 2×2 where that needed a large correction, and 10 Å or more of vacuum, and the response a cutoff of 200 eV, with our DFT code's own corrections for the mesh and that cutoff. A 2×2 mesh moved three such energies by at most 2%, and six with large corrections by 1 to 22% (about 0.02 eV at most). 400 eV moved three on Si(100) by about 1%. These values haven't been checked against measurements.", "k_mesh": "1×1", "reaction": "O(surface) + 2 HCl(g) → 2 Cl(surface) + H₂O(g)", "mean_from_the_starting_surface_eV": {"RPA": -1.43, "RPA+rSE": -1.37}}, "run_times": ["r²SCAN+rVV10 relaxation of the starting surface in our DFT code, with other functionals' single points (120 atoms): 1,735 s on 16 vCPUs (Intel Xeon).", "r²SCAN+rVV10 relaxations of a gas in our DFT code, with other functionals' single points, 5 runs (2 to 4 atoms): 93 to 800 s each on 8 vCPUs (AMD EPYC, Intel Xeon).", "relaxations with the treatment undone, on the learned potential PET-MAD-S (1.6): 146 s on 16 vCPUs (AMD EPYC 9755).", "HSE06 single points in our DFT code, from r²SCAN+rVV10's states (120 atoms): 53 s on one H200.", "basin hopping on the learned potentials PET-MAD-XS and PET-MAD-S (1.6), 3 runs (132 atoms): 3,336 to 5,099 s each on 16 vCPUs (AMD EPYC).", "random changes to structures, with no calculation, 3 runs: 7 to 10 s each on 4 vCPUs (AMD EPYC, Intel Xeon).", "relaxations with a learned potential, and not DFT, 5 runs (132 atoms): 1 to 44 s each on one shared H100.", "r²SCAN+rVV10 relaxations of a coverage's candidates in our DFT code, with other functionals' single points, 2 runs (132 atoms): 2,966 to 6,860 s each on 16 vCPUs (AMD EPYC 9755, Intel Xeon).", "r²SCAN+rVV10 relaxations of the surfaces that products leave behind, in our DFT code, with other functionals' single points (128 atoms): 2,700 s on 16 vCPUs (AMD EPYC 9755).", "HSE06 single points in our DFT code, from r²SCAN+rVV10's states (132 atoms): 96 s on one H100.", "the RPA on PBEsol's orbitals, in our DFT code, 4 runs (2 to 132 atoms): 12 to 168 s each on one H100."]}